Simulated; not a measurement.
{"formula": "Hf2(PO4)2(SeO4)", "space_group": "Cc", "property": "electric field gradients and quadrupole couplings", "method": {"name": "r²SCAN", "program": "dft", "known_error": "In our tests on 74 crystals, 83 quadrupole couplings of various elements lay typically 10% from the measured ones, and within 25% four times in five, though small ones can be far off."}, "notes": ["The gradients are for atoms at rest. Vzz is the tensor's principal value of largest size. A coupling is the size of eQVzz/h, for the isotope's tabulated quadrupole moment Q (Stone, IAEA, INDC(NDS)-0833, 2021). A site's number counts its element's sites in the structure's order.", "Spin–orbit coupling is left out, which can move the gradients at and beside Hf. In our tests it moved some heavy elements' by next to nothing, and Bi's in Bi₂Se₃ by over half.", "The remaining notes are on the crystal's structure and ground state.", "The gap in r²SCAN is typically 20 to 30% too narrow, by our tests."], "structure": {"cell": {"a": 15.442, "b": 8.964, "c": 9.235, "beta": 124.06}, "sites": [["Hf", "4a", 0, 0.2312, 0], ["Hf", "4a", 0.2149, 0.2538, 0.6418], ["P", "4a", 0.1117, 0.0278, 0.8258], ["P", "4a", 0.2473, 0.394, 0.3248], ["Se", "4a", 0.4584, 0.0964, 0.8064], ["O", "4a", 0.032, 0.0687, 0.1691], ["O", "4a", 0.0478, 0.1243, 0.8707], ["O", "4a", 0.0615, 0.3224, 0.4691], ["O", "4a", 0.1467, 0.3216, 0.173], ["O", "4a", 0.1696, 0.1284, 0.7741], ["O", "4a", 0.1862, 0.0719, 0.4803], ["O", "4a", 0.2548, 0.3685, 0.4962], ["O", "4a", 0.2425, 0.4373, 0.7897], ["O", "4a", 0.3451, 0.3292, 0.3436], ["O", "4a", 0.3637, 0.1678, 0.814], ["O", "4a", 0.4623, 0.0831, 0.3306], ["O", "4a", 0.4433, 0.1259, 0.6201]], "relaxed_in": "r²SCAN", "starting_structure": "a guess, made by putting other elements into another crystal's structure, and relaxing or resizing it with learned potentials"}, "values": {"sites": {"Hf1": {"Vzz_1e21_V_per_m2": -7.63, "asymmetry": 0.68, "isotope": "177Hf", "quadrupole_coupling_size_MHz": 622, "highest_NQR_line_MHz": 127}, "Hf2": {"Vzz_1e21_V_per_m2": 19.1, "asymmetry": 0.25, "isotope": "177Hf", "quadrupole_coupling_size_MHz": 1560, "highest_NQR_line_MHz": 332}, "P1": {"Vzz_1e21_V_per_m2": -1.34, "asymmetry": 0.18}, "P2": {"Vzz_1e21_V_per_m2": 1.0, "asymmetry": 0.43}, "Se": {"Vzz_1e21_V_per_m2": 2.69, "asymmetry": 0.78}, "O1": {"Vzz_1e21_V_per_m2": 9.23, "asymmetry": 0.05, "Vzz_axis": "towards a neighbouring P", "isotope": "17O", "quadrupole_coupling_size_MHz": 5.72, "highest_NQR_line_MHz": 1.71}, "O2": {"Vzz_1e21_V_per_m2": 9.44, "asymmetry": 0.02, "Vzz_axis": "towards a neighbouring P", "isotope": "17O", "quadrupole_coupling_size_MHz": 5.85, "highest_NQR_line_MHz": 1.75}, "O3": {"Vzz_1e21_V_per_m2": 17.2, "asymmetry": 0.05, "Vzz_axis": "towards a neighbouring Se", "isotope": "17O", "quadrupole_coupling_size_MHz": 10.7, "highest_NQR_line_MHz": 3.2}, "O4": {"Vzz_1e21_V_per_m2": 10.1, "asymmetry": 0.04, "Vzz_axis": "towards a neighbouring P", "isotope": "17O", "quadrupole_coupling_size_MHz": 6.24, "highest_NQR_line_MHz": 1.87}, "O5": {"Vzz_1e21_V_per_m2": 9.75, "asymmetry": 0.05, "Vzz_axis": "towards a neighbouring P", "isotope": "17O", "quadrupole_coupling_size_MHz": 6.04, "highest_NQR_line_MHz": 1.81}, "O6": {"Vzz_1e21_V_per_m2": 9.66, "asymmetry": 0.14, "Vzz_axis": "towards a neighbouring P", "isotope": "17O", "quadrupole_coupling_size_MHz": 5.98, "highest_NQR_line_MHz": 1.79}, "O7": {"Vzz_1e21_V_per_m2": 9.6, "asymmetry": 0.07, "Vzz_axis": "towards a neighbouring P", "isotope": "17O", "quadrupole_coupling_size_MHz": 5.94, "highest_NQR_line_MHz": 1.78}, "O8": {"Vzz_1e21_V_per_m2": 9.6, "asymmetry": 0.03, "Vzz_axis": "towards a neighbouring P", "isotope": "17O", "quadrupole_coupling_size_MHz": 5.94, "highest_NQR_line_MHz": 1.78}, "O9": {"Vzz_1e21_V_per_m2": 9.85, "asymmetry": 0.07, "Vzz_axis": "towards a neighbouring P", "isotope": "17O", "quadrupole_coupling_size_MHz": 6.1, "highest_NQR_line_MHz": 1.83}, "O10": {"Vzz_1e21_V_per_m2": 17.2, "asymmetry": 0.12, "Vzz_axis": "towards a neighbouring Se", "isotope": "17O", "quadrupole_coupling_size_MHz": 10.6, "highest_NQR_line_MHz": 3.18}, "O11": {"Vzz_1e21_V_per_m2": 17.6, "asymmetry": 0.04, "Vzz_axis": "towards a neighbouring Se", "isotope": "17O", "quadrupole_coupling_size_MHz": 10.9, "highest_NQR_line_MHz": 3.26}, "O12": {"Vzz_1e21_V_per_m2": 17.8, "asymmetry": 0.09, "Vzz_axis": "towards a neighbouring Se", "isotope": "17O", "quadrupole_coupling_size_MHz": 11.0, "highest_NQR_line_MHz": 3.31}}}, "ground_state": {"method": "r²SCAN", "program": "dft", "energy_above_hull_meV_per_atom": 0, "magnetic_order": "none"}, "notes_on_the_results": {"notes": ["By Löwdin's projections, O11's p orbital along the axis of Vzz holds 1.38 electrons, and the two across it 1.80 each on average; O12's p orbital along the axis of Vzz holds 1.37 electrons, and the two across it 1.80 each on average; O3's p orbital along the axis of Vzz holds 1.40 electrons, and the two across it 1.80 each on average. These counts move charge from anions to cations, so they compare only between sites with like neighbours, and to about 0.03 electron. In our tests such counts followed large changes of a gradient, but not always those of about 10%."]}, "run_times": {"this_property": ["r²SCAN single point with electric field gradients (34 atoms, 72 k-points): 31 s on 16 vCPUs (AMD EPYC).", "r²SCAN single point (34 atoms, 72 k-points): 35 s on 16 vCPUs (AMD EPYC).", "Together these used 18 vCPU-minutes."]}}